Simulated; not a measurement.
{"formula": "CrTeCl", "space_group": "P3m1", "property": "band gap", "method": {"name": "HSE06, without phonons or spin–orbit coupling, but for the values that name the coupling", "program": "dft", "known_error": "In our tests on 44 magnetic insulators of 3d metals, HSE06 missed the measured gap, mostly an edge of absorption, by 0.7 eV on average, and was usually too wide."}, "notes": ["Whether the gap is direct is judged in the zone of the magnetic cell, which is twice as large as the crystal's primitive cell and folds its bands.", "That is with the moments along c, and is only an estimate, since a magnet's band edges may be other states in the two methods.", "The remaining notes are on the crystal's structure and ground state.", "r²SCAN+rVV10 can choose the wrong magnetic order, or give one to a crystal that really has none."], "values": {"band_gap_eV": 0.97, "gap_type": "indirect", "least_direct_gap_eV": 2.06, "band_gap_with_spin_orbit_eV": 0.73}, "structure": {"cell": {"a": 3.694, "c": 12.424}, "sites": [["Cr", "1a", 0, 0, 0], ["Cr", "1b", "1/3", "2/3", 0.458], ["Te", "1a", 0, 0, 0.5865], ["Te", "1c", "2/3", "1/3", 0.8713], ["Cl", "1b", "1/3", "2/3", 0.1092], ["Cl", "1c", "2/3", "1/3", 0.3486]], "relaxed_in": "r²SCAN+rVV10", "starting_structure": "a calculated one from the Alexandria database"}, "ground_state": {"method": "r²SCAN+rVV10", "program": "dft", "energy_above_hull_meV_per_atom": 14, "band_gap_eV": 0.68, "band_gap_with_spin_orbit_eV": 0.44, "magnetic_order": "antiferromagnetic"}, "notes_on_the_results": {"notes": ["The gap with spin–orbit coupling is HSE06's, less the 0.24 eV that the coupling takes from the gap in r²SCAN+rVV10 on this structure.", "The remaining notes are on the crystal's structure and ground state.", "The crystal's relaxation began in space group Cm with 6 atoms in the primitive cell, and ended within 0.03 Å of the higher symmetry of space group P3m1."]}, "run_times": {"this_property": ["HSE06 single point with band energies, 2 runs (12 atoms, 36 k-points, bands at 7 k-points, spin-polarised): 2.3 to 3.2 min each on 16 vCPUs (Intel Xeon).", "PBEsol+U single point, 6 runs (12 atoms, 16 k-points, spin-polarised): 7 to 9 s each on 4 vCPUs, summing to 48 s.", "PBEsol+U search for the lowest filling of the orbitals (12 atoms, 16 k-points, spin-polarised, light settings): 36 s on 4 vCPUs (AMD EPYC).", "Together these used 93 vCPU-minutes."]}}